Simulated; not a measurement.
{"formula": "Cu2In2Se3S", "space_group": "C2", "property": "surface energy and band edges", "of": {"face": "(1 1 0)", "terminations": ["Cu, with Se at 0.53 Å beneath it as cut", "Se, with In at 0.84 Å beneath it as cut"]}, "method": {"name": "r²SCAN on a slab, with HSE06 for the band edges that are marked so", "program": "dft", "known_error": "In our tests on ten faces, ionisation energies were on average 0.4 eV off in HSE06 and 0.8 in r²SCAN, and up to 1.1 and 1.7 too low (MgO), and seven faces' affinities 0.3 and 0.4 eV off on average, and up to 0.9 and 1.2; the surface energy is untested."}, "notes": ["Those differ slightly, which adds to the error of any difference between the runs, and can by itself fail a check.", "The cut breaks 8.1 Cu–Se (2.43 to 2.44 Å) and 2.7 In–Se (2.61 Å) bonds per nm², for the two new faces together.", "The slab's two sides differ, so its energy and stress are their means, and any pair of numbers is in the order of the terminations.", "The slab is bare and stoichiometric. A learned potential (PET-OMat) chose its cut and starting positions, from which r²SCAN relaxed it, with its middle held. A reconstruction may have been missed.", "The remaining notes are on the crystal's structure and ground state.", "r²SCAN puts Cu's and Ag's filled d levels too high, so such a compound's gap is typically 0.6 to 1.1 eV too narrow, and can close."], "caution": "Some of these results are doubtful; see the notes after them.", "values": {"mean_surface_energy_J_per_m2": 0.43, "ionisation_energy_eV": [5.12, 5.12], "electron_affinity_eV": [4.98, 4.98], "ionisation_energy_hse06_eV": [5.72, 5.65], "electron_affinity_hse06_eV": [4.84, 4.77], "mean_tensile_surface_stress_averaged_over_directions_N_per_m": 0.2, "outer_atoms_move_out_from_slab_middle_A": [{"Cu": -0.89}, {"Se": -0.07}]}, "structure": {"cell": {"a": 12.878, "b": 5.727, "c": 5.736, "beta": 116.42}, "sites": [["Cu", "4c", 0.118, 0, 0.8516], ["In", "4c", 0.1237, 0.4808, 0.3776], ["Se", "2a", 0, 0.7674, 0], ["Se", "4c", 0.2502, 0.2362, 0.2175], ["S", "2b", 0, 0.215, 0.5]], "relaxed_in": "r²SCAN", "starting_structure": "a calculated one, made by putting other elements into a structure from the Materials Project or the Crystallography Open Database and relaxing it with the learned potential PET-OMat", "slab": {"atoms": 32, "thickness_A": 20.5, "surface_cell": {"a": 5.74, "b": 7.05, "gamma": 114.0}}}, "ground_state": {"method": "r²SCAN", "program": "dft", "energy_above_hull_meV_per_atom": 2, "magnetic_order": "none"}, "notes_on_the_results": {"notes": ["Relaxing moves Cu atoms by up to 1.0 Å, so the values are of a face that has rearranged, and may no longer end as it was cut.", "Another cut of this face gives 0.48 J/m², as the mean of its two sides."]}, "run_times": {"this_property": ["The learned potential PET-OMat, first guess at the structure, which DFT may not use (8 atoms): 7 s on 4 vCPUs (AMD EPYC).", "The learned potential PET-OMat, screening and relaxations of candidate slabs, 4 runs (at most 128 atoms): from 37 s (1 face) to 6.2 min (15 faces) on 16 vCPUs, summing to 9.0 min.", "r²SCAN single point, 16 runs: from 25 s (16 atoms, 84 k-points) to 4.7 min (64 atoms, 48 k-points, cell with vacuum) on 16 vCPUs (AMD EPYC), summing to 16 min.", "r²SCAN single point, 7 runs: from 23 s (8 atoms, 140 k-points) to 85 s (24 atoms, 9 k-points, cell with vacuum) on 4 vCPUs, summing to 6.1 min.", "r²SCAN relaxation in a fixed cell, 8 runs (16 k-points, cell with vacuum): from 36 s (24 atoms, 6 steps) to 53 s (32 atoms, 5 steps) on 16 vCPUs (AMD EPYC), summing to 6.0 min.", "r²SCAN single point with band energies, 4 runs (32 atoms, 20 k-points, bands at 29 k-points, cell with vacuum): 69 to 80 s each on 16 vCPUs (AMD EPYC), summing to 5.0 min.", "r²SCAN single point with band energies, 2 runs (8 atoms, bands at 1 k-point): 13 s (75 k-points) and 34 s (5×5×5 k-mesh) on 4 vCPUs.", "HSE06 single point (8 atoms, 75 k-points): 22 s on 16 vCPUs (AMD EPYC).", "HSE06 single point, 5 runs: from 49 s (8 atoms, 75 k-points) to 8.8 min (24 atoms, 9 k-points, cell with vacuum) on 16 vCPUs (AMD EPYC), summing to 33 min.", "HSE06 single point with band energies (8 atoms, 75 k-points, bands at 5 k-points): 47 s on 16 vCPUs (AMD EPYC).", "Together these used 19 vCPU-hours.", "These runs were for 5 cuts of its faces together."]}}